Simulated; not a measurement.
{"formula": "TaCl4", "space_group": "C2/m", "property": "spin–orbit splittings at the band edges", "method": {"name": "r²SCAN with spin–orbit coupling", "program": "dft", "known_error": "In our tests on 11 semiconductors with no atom heavier than tellurium, r²SCAN's split-off energies were typically 5% under the measured ones (in Carrier and Wei, arXiv:cond-mat/0403409), while its gaps are usually too narrow, and its spin splittings have had only one test against measurement (Sakano et al., arXiv:1205.3005)."}, "notes": ["The bands, and so the gap, were made self-consistent with spin–orbit coupling, with no atom moved.", "The crystal has an inversion, which with time reversal keeps every level twofold, so no band's spins are split.", "Coordinates of k are in the reciprocal axes of the conventional cell.", "The remaining notes are on the crystal's structure and ground state.", "The gap of a halide in r²SCAN+rVV10 is typically 25 to 35% too narrow, by our tests."], "caution": "The crystal's structure or ground state is in some doubt; see the notes after the results.", "values": {"r²SCAN_gap_without_the_coupling_eV": 1.39, "r²SCAN_gap_with_the_coupling_eV": 1.37, "valence_top_at": "near k = (0.5, 0.2, −0.67)", "conduction_bottom_at": "Γ", "valence_spin_splitting_meV": 0, "valence_spin_splitting_coefficient_α_eV_Å": 0, "conduction_spin_splitting_meV": 0, "conduction_spin_splitting_coefficient_α_eV_Å": 0}, "structure": {"cell": {"a": 11.755, "b": 6.752, "c": 8.177, "beta": 131.78}, "sites": [["Ta", "4g", 0, 0.2185, 0], ["Cl", "4i", 0.2172, 0, 0.1814], ["Cl", "4i", 0.3116, 0, 0.8423], ["Cl", "8j", 0.0299, 0.2446, 0.3078]], "relaxed_in": "r²SCAN+rVV10", "starting_structure": "a measured one from the Crystallography Open Database"}, "ground_state": {"method": "r²SCAN+rVV10", "program": "dft", "energy_above_hull_meV_per_atom": 8, "magnetic_order": "none"}, "notes_on_the_results": {"notes": ["Without the coupling, neither edge is a threefold level that lies clear of the other bands, so no split-off energy is given.", "The remaining notes are on the crystal's structure and ground state.", "Learned potentials relaxed some other structures of this formula and put them higher, and DFT didn't calculate them, so one may still be lower."]}, "run_times": {"this_property": ["r²SCAN single point, 2 runs (10 atoms): 6 s (45 k-points) and 14 s (180 k-points) on 4 vCPUs (AMD EPYC).", "r²SCAN single point with band energies, 2 runs (10 atoms, 45 k-points): 10 s (bands at 20 k-points) and 18 s (bands at 69 k-points) on 4 vCPUs (AMD EPYC).", "r²SCAN+SOC single point with band energies (10 atoms, 45 k-points, with a search for the band edges over many further k-points): 15 s on 16 vCPUs (AMD EPYC).", "Together these used 7.2 vCPU-minutes."]}}